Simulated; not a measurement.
{"formula": "Hg3Tl6SeS2", "space_group": "C2/m", "property": "orbital make-up of the electronic states", "method": {"name": "r²SCAN+rVV10, with Löwdin's projections of the states", "program": "our DFT code", "known_error": "In our tests on 61 crystals, our DFT code and VASP agreed within 0.05 eV on a centre and 1 point on a share nine times in ten, but another choice of orbitals often changes a share by 10 to 60% of itself, and typically moves a centre by 0.1 eV, or by 0.3 for an early metal's d and 0.7 for a metal's p."}, "notes": ["Our DFT code projects the states on free atoms' orbitals, made orthogonal by Löwdin's method, and our own script averages over energy, so counts and shares are approximate.", "A shell's centre is the mean energy of the middle 80% of its filled states, over all its element's atoms, and its marks are the means around their 10% and 90% points. Its count includes its share of the bonds, so a formally empty shell has one too.", "Energies are from the Fermi level, and states are counted down to −17 eV. A shell may have gaps between its marks, so its centre is a mean and needn't be a level. Weight in a distant band can pull a mark far out, and the centre too.", "Densities of states are of both spins, and are converged to about 5%, except beside narrow peaks and in dips. Those at the Fermi level are averaged over about 0.1 eV, so beside a steep edge they take in its tail.", "The rest of the states lies in shells that aren't named, such as most elements' outer s, or in no orbital, as between the atoms. Most metals' empty p shells aren't projected on, so their neighbours' counts and shares take in part of that weight.", "These states are calculated without spin–orbit coupling, which would split Hg 5d, Se 4p and Tl 6p."], "structure": {"cell": {"a": 7.403, "b": 12.785, "c": 7.897, "beta": 107.92}, "sites": [["Hg", "2a", 0, 0, 0], ["Hg", "4g", 0, 0.3424, 0], ["Tl", "4i", 0.2248, 0, 0.7111], ["Tl", "8j", 0.245, 0.3281, 0.7183], ["Se", "2d", 0, 0.5, 0.5], ["S", "4h", 0, 0.1689, 0.5]], "relaxed_in": "r²SCAN+rVV10", "starting_structure": "a calculated one from the Alexandria database"}, "values": {"filled_shells": {"Hg 5d": {"electrons_per_atom": 9.9, "centre_eV": -7.15, "lower_mark_eV": -7.5, "upper_mark_eV": -6.8}, "Tl 6s": {"electrons_per_atom": 1.8, "centre_eV": -5.39, "lower_mark_eV": -7.6, "upper_mark_eV": -1.4}, "Tl 6p": {"electrons_per_atom": 1.3, "centre_eV": null, "lower_mark_eV": null, "upper_mark_eV": -1.3}, "Se 4p": {"electrons_per_atom": 4.4, "centre_eV": -2.71, "lower_mark_eV": -6.2, "upper_mark_eV": -1.1}, "S 3p": {"electrons_per_atom": 4.5, "centre_eV": -2.96, "lower_mark_eV": -6.4, "upper_mark_eV": -1.2}}, "states_at_the_fermi_level_per_eV_per_atom": 0.18, "mean_states_per_eV_per_atom_in_ranges_from_the_fermi_level": {"−1.5 to 0 eV": 0.27, "−0.3 to 0 eV": 0.17, "0 to 0.3 eV": 0.17, "0 to 1.5 eV": 0.3}, "shares_at_the_fermi_level_percent": {"Tl 6p": 48, "Tl 6s": 17, "S 3p": 14, "Se 4p": 6, "the rest": 15}, "states_at_the_fermi_level_per_eV_per_atom_of_its_element": {"Hg 5d": 0.002, "Tl 6s": 0.061, "Tl 6p": 0.17, "Se 4p": 0.13, "S 3p": 0.15}}, "ground_state": {"method": "r²SCAN+rVV10", "program": "our DFT code", "energy_above_hull_meV_per_atom": 52, "magnetic_order": "none"}, "notes_on_the_results": {"notes": ["Part of Tl 6p lies far down, among the s bands, which pull its lower mark down to −11.3 eV, and can pull its centre too, which comes out at −4.07 eV, so neither is given as a value.", "Within 1.5 eV of the Fermi level the density of states, per eV and atom and averaged over about 0.1 eV, is highest (0.57) at the upper end of that range. Within 1.5 eV of the Fermi level it is lowest (0.16) at −0.30 eV."]}, "run_times": {"this_property": ["Our DFT code, r²SCAN+rVV10 single point with density of states (12 atoms, 180 k-points, 1,089-point k-mesh for the density of states): 60 s on 16 vCPUs (Intel Xeon)."]}}